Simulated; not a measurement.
{"title": "Os dissolved in θ-TaN", "series": ["Guests in θ-TaN, between the sites", "Guests in θ-TaN, on the N site", "Guests in θ-TaN, on the Ta site", "Os in conducting nitrides, between the sites", "Os in conducting nitrides, on a metal's site", "Os in conducting nitrides, on a non-metal's site"], "method": "Plane-wave PAW DFT in our DFT code, in a neutral periodic cell of the ideal crystal, of fixed size, at 0 K, with no zero-point energy or spin–orbit coupling. The learned potential PET-OMat-S 1.0 proposed starting structures, and gives none of the values. r²SCAN relaxed them with quicker settings: a 2×2×2 k-mesh, a smearing of 0.2 eV, coarser grids, larger cores for a host's late metals, and plane waves that fade out around 390 eV. r²SCAN's energies are single points at those structures, on a 6×6×6 mesh (interpolated from a coarser one) with that cutoff at 570 eV and a search for lower electronic and magnetic states, and are extrapolated from a smearing of 0.1 eV to none. PBEsol, RPBE and optB86b-vdW gave single points on the coarse mesh, with spin only where r²SCAN has moments and with those structures stretched to each one's own lattice, and take r²SCAN's correction for the mesh. Tantalum has 13 valence electrons.", "definitions": "A solution energy is that of putting one guest atom in the crystal, and is positive where that costs energy. The guest comes from hexagonal close-packed Os. A removed host atom goes to a reservoir at either of two limits. Each is where the host meets that pure element (body-centred cubic Ta; N₂ gas) or, if that comes first, where the other element's vacancies cost nothing. Each method has its own limits, which are named as in r²SCAN. These are outer bounds, which ignore antisites, the host's other compounds and any that the guest would form. A relaxation volume is by how much the defect would swell the crystal at a fixed shape (which the bulk modulus also assumes), from the cell's pressure. The strain energy is roughly what that swelling would take off the solution energy, and hasn't been taken off. A route's highest saddle includes the making of any vacancy, and so is its activation energy in equilibrium, along its easiest direction. Routes and sites that aren't listed aren't compared, and may be lower.", "known_errors": "These solution energies haven't been checked against measurements. Interstitials' barriers in compounds haven't been checked against measurements. In compounds, activation energies were on average 51% off the measured ones, and 9 of 10 were too high. That misses our mark for the values. In tests, a final mesh 1.6 times as dense moved 9 solution energies by 0.03 eV on average (0.9% of their size, and 0.06 eV at most). Cells of twice the size moved 15 solution energies by 0.05 eV on average (1.4% of their size, and 0.19 eV at most). VASP in our DFT code's place moved 9 solution energies by 0.01 eV on average (0.3% of their size, and 0.03 eV at most).", "doubts": ["Some of these results are doubtful; see the notes after them."], "host": {"name": "θ-TaN", "structure": "WC type", "space_group": "P-6m2 (187)", "r²SCAN lattice constants, Å": [2.936, 2.936, 2.885], "r²SCAN bulk modulus, GPa": 357, "supercell": "128 sites, at least 11.54 Å from their images", "formation energy, eV per atom": {"r²SCAN": -1.33, "PBEsol": -1.33, "RPBE": -0.94, "optB86b-vdW": -1.33}, "r²SCAN mean Bader charges, e": {"Ta": 1.66, "N": -1.66}, "r²SCAN chemical potentials, in eV from the pure elements'": {"Ta-rich": {"Ta": 0.0, "N": -2.65}, "N-rich": {"Ta": -2.65, "N": 0.0}}}, "sites": {"on the Ta site": {"solution energy, eV": {"against pure Ta": {"r²SCAN": 4.96, "PBEsol": 4.75, "RPBE": 4.55, "optB86b-vdW": 4.74}, "Ta-rich": {"r²SCAN": 4.96, "PBEsol": 4.75, "RPBE": 4.55, "optB86b-vdW": 4.74}, "N-rich": {"r²SCAN": 2.31, "PBEsol": 2.08, "RPBE": 2.66, "optB86b-vdW": 2.07}}, "agreement": "r²SCAN, PBEsol, RPBE and optB86b-vdW put its value against pure Ta from 4.55 to 4.96 eV, a spread of 8% of r²SCAN's value.", "in r²SCAN": {"guest's nearest atoms' distances, Å": {"N": [2.16, 2.16, 2.16, 2.17, 2.64, 2.64], "Ta": [2.69, 2.7]}, "guest's Bader charge, e": 0.35, "guest's Bader volume, Å³": 15.0, "guest's moment, μB": 0.0, "relaxation volume, Å³": -0.1, "those distances in the perfect crystal, Å": {"N": [2.23, 2.23, 2.23, 2.23, 2.23, 2.23], "Ta": [2.88, 2.88]}, "guest's distance from the site, Å": 0.32, "largest move of a host atom, Å": 0.16, "strain energy of the fixed cell, eV": 0.0, "atoms around the guest (x y z from it, Å)": "N 0.26 1.58 -1.45; N 0.26 1.58 1.45; N -1.24 -1.02 -1.45; N -1.24 -1.02 1.46; N 1.86 -1.08 -1.52; N 1.86 -1.08 1.53; Ta -1.21 2.41 0.00; Ta -2.69 -0.16 0.00; Ta 0.30 -0.17 -2.84; Ta 0.30 -0.17 2.84; Ta 1.71 2.37 0.00; Ta -1.20 -2.67 0.00; Ta 3.18 -0.19 0.00; Ta 1.75 -2.66 0.00; N -2.67 1.54 -1.45; N -2.67 1.54 1.45"}}, "on the N site": {"solution energy, eV": {"against pure N": {"r²SCAN": 12.22, "PBEsol": 12.23, "RPBE": 10.87, "optB86b-vdW": 11.95}, "Ta-rich": {"r²SCAN": 9.57, "PBEsol": 9.56, "RPBE": 8.98, "optB86b-vdW": 9.28}, "N-rich": {"r²SCAN": 12.22, "PBEsol": 12.23, "RPBE": 10.87, "optB86b-vdW": 11.95}}, "agreement": "r²SCAN, PBEsol, RPBE and optB86b-vdW put its value against pure N from 10.87 to 12.23 eV, a spread of 11% of r²SCAN's value.", "in r²SCAN": {"guest's nearest atoms' distances, Å": {"Ta": [2.32, 2.32, 2.33, 2.5, 2.5, 2.51], "N": [2.67]}, "guest's Bader charge, e": -1.22, "guest's Bader volume, Å³": 16.7, "guest's moment, μB": 0.0, "relaxation volume, Å³": 18.8, "those distances in the perfect crystal, Å": {"Ta": [2.23, 2.23, 2.23, 2.23, 2.23, 2.23], "N": [2.88, 2.88]}, "guest's distance from the site, Å": 0.29, "largest move of a host atom, Å": 0.29, "strain energy of the fixed cell, eV": 0.28, "atoms around the guest (x y z from it, Å)": "Ta -1.71 0.97 -1.24; Ta 1.71 0.97 -1.24; Ta 0.00 -1.97 -1.23; Ta -1.52 0.86 1.78; Ta 1.52 0.86 1.78; Ta 0.00 -1.77 1.78; N 0.00 -0.02 -2.67; N -1.54 2.58 0.29; N 1.54 2.58 0.29; N -3.02 0.02 0.29; N 3.02 0.02 0.29; N -1.48 -2.64 0.29; N 1.48 -2.64 0.29; N 0.00 -0.01 3.22"}}, "added, as an interstitial": {"solution energy, eV": {"r²SCAN": 13.13, "PBEsol": 13.02, "RPBE": 12.27, "optB86b-vdW": 12.8}, "agreement": "r²SCAN, PBEsol, RPBE and optB86b-vdW put it from 12.27 to 13.13 eV, a spread of 7% of r²SCAN's value.", "in r²SCAN": {"form": "The guest lies off the sites, 1.45 Å from the nearest.", "guest's nearest atoms' distances, Å": {"N": [1.92, 2.03, 2.15], "Ta": [2.32, 2.32, 2.45, 2.45]}, "guest's Bader charge, e": -0.63, "guest's Bader volume, Å³": 14.2, "guest's moment, μB": 0.0, "relaxation volume, Å³": 25.9, "atoms around the guest (x y z from it, Å)": "N -1.90 0.27 0.00; N 1.94 0.58 0.00; N 0.25 -2.13 0.00; Ta 0.30 1.66 1.59; Ta 0.30 1.66 -1.59; Ta -1.52 -1.18 1.51; Ta -1.52 -1.18 -1.51; Ta 1.71 -1.17 1.47; Ta 1.71 -1.17 -1.47; N 0.21 3.20 0.00; N -1.35 0.60 2.92; N -1.35 0.60 -2.92; N 1.66 0.60 2.92; N 1.66 0.60 -2.92; Ta -2.82 1.42 -1.45; Ta -2.82 1.42 1.45; N 0.15 -1.97 2.89; N 0.15 -1.97 -2.89", "strain energy of the fixed cell, eV": 0.54}}}, "compared": {"Ta-rich": {"lowest of these sites": {"r²SCAN": "Ta site", "PBEsol": "Ta site", "RPBE": "Ta site", "optB86b-vdW": "Ta site"}, "each route's highest saddle over the guest on its lowest site, eV": {"as an interstitial": {"r²SCAN": 9.96, "PBEsol": 9.95, "RPBE": 9.38, "optB86b-vdW": 9.72}, "by Ta vacancies": {"r²SCAN": 6.02, "PBEsol": 6.34, "RPBE": 5.43, "optB86b-vdW": 6.25}, "by N vacancies": {"r²SCAN": 8.7, "PBEsol": 8.49, "RPBE": 8.02, "optB86b-vdW": 8.31}}, "lowest of these routes": {"r²SCAN": "by Ta vacancies", "PBEsol": "by Ta vacancies", "RPBE": "by Ta vacancies", "optB86b-vdW": "by Ta vacancies"}}, "N-rich": {"lowest of these sites": {"r²SCAN": "Ta site", "PBEsol": "Ta site", "RPBE": "Ta site", "optB86b-vdW": "Ta site"}, "each route's highest saddle over the guest on its lowest site, or in a pair with a vacancy where that lies lower, eV": {"as an interstitial": {"r²SCAN": 13.37, "PBEsol": 13.29, "RPBE": 11.88, "optB86b-vdW": 13.08}, "by Ta vacancies": {"r²SCAN": 4.11, "PBEsol": 4.36, "RPBE": 4.15, "optB86b-vdW": 4.26}, "by N vacancies": {"r²SCAN": 17.41, "PBEsol": 17.17, "RPBE": 14.3, "optB86b-vdW": 17.0}}, "such a pair's depth under the lowest site, with its vacancy paid for and with no clusters, eV": {"on Ta sites": {"r²SCAN": 0.75, "PBEsol": 0.68, "RPBE": 0.61, "optB86b-vdW": 0.69}}, "lowest of these routes": {"r²SCAN": "by Ta vacancies", "PBEsol": "by Ta vacancies", "RPBE": "by Ta vacancies", "optB86b-vdW": "by Ta vacancies"}}}, "notes_on_the_results": {"doubts": ["In r²SCAN the guest and a vacancy on the N sites still attract by 0.48 eV when 5.09 Å apart. If that comes from the cell's size, that site's solution, binding and activation energies are off by up to as much.", "The route by N vacancies has doubts, which its own record lists."]}, "run_times": ["r²SCAN relaxation of the perfect supercell, in our DFT code (128 atoms): 56 s on 16 vCPUs (AMD EPYC).", "r²SCAN single points at the full cutoff, on the fine mesh with a search for lower electronic states, and on the coarse mesh, in our DFT code (128 atoms): 1,435 s on 16 vCPUs (AMD EPYC 9755).", "single points in PBEsol, RPBE, optB86b-vdW, in our DFT code (128 atoms): 325 s on 8 vCPUs (Intel Xeon).", "relaxations of a reference crystal or molecule in each functional, in our DFT code, 8 runs (1 to 2 atoms): 7 to 86 s each on 8 vCPUs (AMD EPYC, Intel Xeon).", "a search for single sites' forms with the learned potential PET-OMat-S 1.0, which only proposes structures, 2 runs (128 atoms): 94 to 125 s each on 4 vCPUs (AMD EPYC).", "r²SCAN relaxations of one site, in our DFT code, 2 runs (128 atoms): 219 to 270 s each on 8 vCPUs (AMD EPYC 9755, Intel Xeon 6975P-C).", "r²SCAN single points at the full cutoff, on the fine mesh with a search for lower electronic states, and on the coarse mesh, in our DFT code, 5 runs (128 to 129 atoms): 35 to 46 s each on one H100.", "single points in PBEsol, RPBE, optB86b-vdW, in our DFT code, 3 runs (128 to 129 atoms): 12 to 21 s each on one H100.", "a search for forms and paths with the learned potential PET-OMat-S 1.0, which only proposes structures (129 atoms): 1,314 s on 8 vCPUs (Intel Xeon).", "a stretch of the search for the lowest path, which is many r²SCAN relaxations and elastic bands, in our DFT code (129 atoms): 679 s on one H100."]}